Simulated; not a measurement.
{"formula": "RhPtSn2", "space_group": "Pmc2_1", "property": "electric field gradients and quadrupole couplings", "method": {"name": "r²SCAN", "program": "dft", "known_error": "These runs use's own PAW data, which differ from the ground state's."}, "notes": ["The gradients are for atoms at rest. Vzz is the tensor's principal value of largest size. A site's number counts its element's sites in the structure's order.", "Spin–orbit coupling is left out, which can move the gradients at and beside Pt and Sn. In our tests it moved some heavy elements' by next to nothing, and Bi's in Bi₂Se₃ by over half.", "We haven't compared a gradient at Pt with measurement, so the known error doesn't cover it."], "caution": "Some of these results are doubtful; see the notes after them.", "structure": {"cell": {"a": 3.987, "b": 6.672, "c": 5.774}, "sites": [["Rh", "2a", 0, 0.0373, 0], ["Pt", "2b", 0.5, 0.4582, 0.0128], ["Sn", "2a", 0, 0.3294, 0.3071], ["Sn", "2b", 0.5, 0.1516, 0.7132]], "relaxed_in": "r²SCAN", "starting_structure": "a calculated one from the Open Quantum Materials Database"}, "values": {"sites": {"Rh": {"Vzz_1e21_V_per_m2": -5.77, "asymmetry": 0.67}, "Pt": {"Vzz_1e21_V_per_m2": -10.5, "asymmetry": 0.65, "Vzz_axis": "along c (towards a neighbouring Pt)"}, "Sn1": {"Vzz_1e21_V_per_m2": -7.42, "asymmetry": 0.06}, "Sn2": {"Vzz_1e21_V_per_m2": 14.6, "asymmetry": 0.16}}}, "ground_state": {"method": "r²SCAN", "program": "dft", "energy_above_hull_meV_per_atom": 19, "magnetic_order": "none"}, "notes_on_the_results": {"notes": ["By Löwdin's projections in the DFT code, Pt's d orbitals hold 9.07 electrons, and dxy + dx²−y² − (dxz + dyz)/2 − dz² is +0.05, with z along the axis of Vzz. These counts move charge from anions to cations, so they compare only between sites with like neighbours, and to about 0.03 electron. A positive imbalance makes Vzz more positive, but uneven p orbitals, which aren't counted, often outweigh it.", "The gradient at Pt is what is left of large parts that cancel.", "At Rh, Sn1 and Sn2, a coarser mesh of k-points may change the gradient by up to a quarter, or by 0.04 × 10²¹ V/m² where it is small.", "The remaining notes are on the crystal's structure and ground state.", "The crystal lies 19 meV per atom above another structure of this formula, one built by analogy with a form of IrPtSn₂, in space group P-3m1."]}, "run_times": {"this_property": ["r²SCAN single point with electric field gradients (8 atoms, 2,520 k-points): 2.2 min on 4 vCPUs (Intel Xeon).", "r²SCAN single point with electric field gradients on a coarser k-mesh as a check (8 atoms, 1,232 k-points): 2.7 min on 4 vCPUs (Intel Xeon).", "r²SCAN single point (8 atoms, 540 k-points): 43 s on 4 vCPUs (AMD EPYC).", "Together these used 22 vCPU-minutes."]}}